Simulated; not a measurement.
{"conductor": "RhSi (B20)", "space_group": "P2_13 (198)", "shape": "a free-standing (111) film whose faces are the two unlike sides of one cut, with the upper ending in Rh that, as cut, lies 0.81 Å above the next layer, of Si", "atoms_in_the_bare_cut's_repeat": "Rh12Si12", "nominal_thickness_nm_at_r²SCAN's_lattice": 0.81, "series": ["The (111) films of RhSi (B20) whose faces are the two unlike sides of one cut, with the upper ending in Rh that, as cut, lies 0.81 Å above the next layer, of Si"], "about": "The ballistic conductance counts the channels that are open along the current, with the atoms at rest. It's the most that this perfect periodic structure could pass, with ideal contacts, and isn't a resistivity: a real line conducts far less once it's longer than a mean free path, and roughness can scatter its surface's states most.", "method": "Plane-wave PAW DFT in VASP, in r²SCAN, PBEsol, RPBE and PBEsol+SOC, at 450 eV, with the datasets Si and Rh_pv, about 15 Å of vacuum and no dipole correction. The structure is r²SCAN's, and in PBEsol and RPBE it's scaled evenly to that method's own bulk volume, without being relaxed again. PBEsol+SOC adds spin–orbit coupling to PBEsol's converged potential, without further self-consistency. The self-consistent run, which gives the work function, has a Gaussian smearing of 0.06 eV, and k-points that span 60 Å or more. In its fixed potential we took the bands and their slopes at 56 k-points in r²SCAN. Our own script then continued each level linearly across its cell of that mesh, found the chemical potential at 300 K, and averaged the number of open channels over the electrons' energies. The bulk's values are calculated likewise, along the same direction. The nominal thickness is that of a layer that holds the conductor's atoms at the bulk's mean volume for an atom. The excess energy is at 0 K, over as much of the bulk crystal as its atoms make. 1 fΩ m² is 10⁻¹⁵ Ω m², and one quantum is 77.5 µS.", "structure_found_by": "It's a flat cut through the crystal. It keeps r²SCAN's bulk lattice along its plane, in the shortest repeat. PBEsol relaxed all its atoms, both as cut and from a shaken start with no symmetry. The shaken one ended no lower, to within 8 meV, so r²SCAN then relaxed the other. Longer repeats and other packings weren't searched, so it needn't be the lowest form, and a real film might reconstruct or break up. r²SCAN's relaxation has 0.1 eV of smearing, and k-points that span 40 Å or more. With those it also tried a start with parallel moments and one with mixed signs. No moment of 0.1 μB stayed that lowers the cell by 3 meV, so the final runs start with no spin.", "tests": "Our sums gave free electrons' exact conductance within 1% in one, two and three dimensions, but they can miscount at a node or a small gap, usually upwards, unless the mesh there is very fine. Several metals' bulk conductances are within about 1% of those that a second code, our DFT code, gave by another method, and CoSi's and CuAl2's within 3%. A finer mesh moved most tested bulks' by at most about 1%. In seven films, of Cu, Ru, Mo, NiAl, MoP, CoSi and NbAs, a cutoff of 600 eV, 5 Å more vacuum, denser k-points or a finer mesh for the bands moved r²SCAN's conductance by at most 1.1%, its excess energy by 0.4% and its work function by 0.03 eV (0.7%). ", "lab_check": "The conductance hasn't been checked against measurements. The work functions missed our check, on 24 clean faces of ten elements, in films of 1.5 nm or more, against Derry, Kern and Worth's recommended values (as arXiv:1902.07811 quotes them). On average r²SCAN's were 0.28 eV (5.9%) off, PBEsol's 0.20 eV (4.2%) and RPBE's 0.41 eV (8.7%), mostly too low, where our mark was 5%. Their changes between faces were 38 to 43% off, against a mark of 35%, though about 89% had the right sign.", "doubts": ["Some of these results are doubtful; see the notes after them."], "results": {"r²SCAN": {"ballistic_conductance_along": {"[10-1]": {"in_quanta_of_2e2_over_h_per_nm_of_width": 2.67, "per_area_of_the_cross_section_per_fOhm_m2": 0.255, "the_bulk's_per_fOhm_m2": 0.0981, "over_the_bulk's": 2.6, "quanta_with_the_chemical_potential_shifted_by_eV": {"-0.2": 2.64, "-0.1": 3.75, "+0.1": 1.31, "+0.2": 0.078}, "conductivity_over_the_bulk's_if_all_states_had_one_lifetime": 1.3}, "[1-21]": {"in_quanta_of_2e2_over_h_per_nm_of_width": 2.62, "per_area_of_the_cross_section_per_fOhm_m2": 0.251, "the_bulk's_per_fOhm_m2": 0.0988, "over_the_bulk's": 2.54, "quanta_with_the_chemical_potential_shifted_by_eV": {"-0.2": 2.65, "-0.1": 3.79, "+0.1": 1.3, "+0.2": 0.077}, "conductivity_over_the_bulk's_if_all_states_had_one_lifetime": 1.3}}, "density_of_states_at_the_chemical_potential_per_eV_and_atom_of_the_conductor": 0.636, "the_bulk's_density_of_states": 0.126, "mean_of_the_two_faces'_work_functions_eV": 4.88, "excess_energy_eV_per_atom": 0.395, "excess_energy_per_nominal_surface_J_m2": 2.0}, "PBEsol": {"lengths_scaled_by": 0.9973, "ballistic_conductance_along": {"[10-1]": {"in_quanta_of_2e2_over_h_per_nm_of_width": 2.75, "per_area_of_the_cross_section_per_fOhm_m2": 0.264, "the_bulk's_per_fOhm_m2": 0.101, "over_the_bulk's": 2.62, "quanta_with_the_chemical_potential_shifted_by_eV": {"-0.2": 2.76, "-0.1": 3.78, "+0.1": 1.14, "+0.2": 0.11}, "conductivity_over_the_bulk's_if_all_states_had_one_lifetime": 1.33}, "[1-21]": {"in_quanta_of_2e2_over_h_per_nm_of_width": 2.71, "per_area_of_the_cross_section_per_fOhm_m2": 0.26, "the_bulk's_per_fOhm_m2": 0.101, "over_the_bulk's": 2.56, "quanta_with_the_chemical_potential_shifted_by_eV": {"-0.2": 2.76, "-0.1": 3.81, "+0.1": 1.13, "+0.2": 0.11}, "conductivity_over_the_bulk's_if_all_states_had_one_lifetime": 1.33}}, "density_of_states_at_the_chemical_potential_per_eV_and_atom_of_the_conductor": 0.681, "the_bulk's_density_of_states": 0.132, "mean_of_the_two_faces'_work_functions_eV": 4.9, "excess_energy_eV_per_atom": 0.433, "excess_energy_per_nominal_surface_J_m2": 2.2}, "RPBE": {"lengths_scaled_by": 1.0112, "ballistic_conductance_along": {"[10-1]": {"in_quanta_of_2e2_over_h_per_nm_of_width": 2.63, "per_area_of_the_cross_section_per_fOhm_m2": 0.248, "the_bulk's_per_fOhm_m2": 0.104, "over_the_bulk's": 2.39, "quanta_with_the_chemical_potential_shifted_by_eV": {"-0.2": 2.75, "-0.1": 3.61, "+0.1": 1.03, "+0.2": 0.15}, "conductivity_over_the_bulk's_if_all_states_had_one_lifetime": 1.18}, "[1-21]": {"in_quanta_of_2e2_over_h_per_nm_of_width": 2.6, "per_area_of_the_cross_section_per_fOhm_m2": 0.245, "the_bulk's_per_fOhm_m2": 0.105, "over_the_bulk's": 2.34, "quanta_with_the_chemical_potential_shifted_by_eV": {"-0.2": 2.76, "-0.1": 3.66, "+0.1": 1.02, "+0.2": 0.15}, "conductivity_over_the_bulk's_if_all_states_had_one_lifetime": 1.18}}, "density_of_states_at_the_chemical_potential_per_eV_and_atom_of_the_conductor": 0.72, "the_bulk's_density_of_states": 0.147, "mean_of_the_two_faces'_work_functions_eV": 4.69, "excess_energy_eV_per_atom": 0.332, "excess_energy_per_nominal_surface_J_m2": 1.64}, "PBEsol+SOC": {"lengths_scaled_by": 0.9973, "ballistic_conductance_along": {"[10-1]": {"in_quanta_of_2e2_over_h_per_nm_of_width": 2.68, "per_area_of_the_cross_section_per_fOhm_m2": 0.257, "the_bulk's_per_fOhm_m2": 0.099, "over_the_bulk's": 2.59, "quanta_with_the_chemical_potential_shifted_by_eV": {"-0.2": 2.64, "-0.1": 3.55, "+0.1": 1.15, "+0.2": 0.12}, "conductivity_over_the_bulk's_if_all_states_had_one_lifetime": 1.27}, "[1-21]": {"in_quanta_of_2e2_over_h_per_nm_of_width": 2.63, "per_area_of_the_cross_section_per_fOhm_m2": 0.252, "the_bulk's_per_fOhm_m2": 0.0995, "over_the_bulk's": 2.54, "quanta_with_the_chemical_potential_shifted_by_eV": {"-0.2": 2.67, "-0.1": 3.56, "+0.1": 1.13, "+0.2": 0.12}, "conductivity_over_the_bulk's_if_all_states_had_one_lifetime": 1.27}}, "density_of_states_at_the_chemical_potential_per_eV_and_atom_of_the_conductor": 0.685, "the_bulk's_density_of_states": 0.131}}, "agreement_on_the_conductance_per_area": {"[10-1]": {"range_across_methods_as_percent_of_their_mean": 6, "it_is": "above the bulk's in every method"}, "[1-21]": {"range_across_methods_as_percent_of_their_mean": 6, "it_is": "above the bulk's in every method"}}, "inside_the_film": {"about": "In r²SCAN. The shares of the conductance along [10-1] weigh each state by its projections on the atoms' spheres, which favour d orbitals.", "layers": 12, "spacings_of_the_top_layers_in_the_bulk_and_here_A": [[0.812, 0.633], [0.84, 0.81], [0.869, 0.892]], "percent_of_the_conductance_by_layer_from_the_top": [["Rh", 6.3], ["Si3", 3.0], ["Rh3", 15.8], ["Si", 0.6], ["Rh", 6.0], ["Si3", 2.5], ["Rh3", 24.6], ["Si", 0.7], ["Rh", 9.6], ["Si3", 3.9], ["Rh3", 25.0], ["Si", 2.1]]}, "structure_in_r²SCAN": {"repeat_A": [[6.6266, 0.0, 0.0], [3.3133, 5.7388, 0.0]], "currents'_directions": {"[10-1]": [1.0, 0.0, 0.0], "[1-21]": [0.0, -1.0, 0.0]}, "atoms_A": [["Si", 6.627, 3.826, 7.666], ["Rh", 2.346, 3.302, 8.452], ["Rh", 2.594, 0.381, 8.452], ["Rh", 5.0, 2.056, 8.452], ["Si", 4.404, 4.404, 9.076], ["Si", 7.237, 1.612, 9.076], ["Si", 8.238, 5.461, 9.076], ["Rh", 6.627, 3.826, 10.118], ["Si", 3.313, 1.913, 10.153], ["Rh", 5.683, 1.332, 11.076], ["Rh", 2.632, 4.256, 11.076], ["Rh", 1.625, 0.151, 11.076], ["Si", 7.661, 2.507, 11.952], ["Si", 7.252, 5.38, 11.952], ["Si", 4.968, 3.59, 11.952], ["Rh", 3.313, 1.913, 12.508], ["Si", 0.0, 0.0, 12.885], ["Rh", 5.696, 5.315, 13.777], ["Rh", 5.802, 2.275, 13.777], ["Rh", 8.381, 3.887, 13.777], ["Si", 4.439, 0.424, 14.587], ["Si", 4.04, 3.633, 14.587], ["Si", 1.46, 1.682, 14.587], ["Rh", 0.0, 0.0, 15.219]]}, "notes_on_the_results": {"doubts": ["In r²SCAN, PBEsol, RPBE and PBEsol+SOC the conductance changes by over half within 0.1 eV of the chemical potential, so a small error in the levels would move it much."]}, "run_times": ["r²SCAN relaxation of a bulk crystal, in VASP, 2 runs (8 atoms): 53 to 181 s each on 16 vCPUs (AMD EPYC).", "r²SCAN bands of a bulk crystal, in VASP (8 atoms): 1,156 s on 32 vCPUs (Intel Xeon).", "PBEsol relaxation of a bulk crystal, in VASP, 2 runs (8 atoms): 17 to 56 s each on 16 vCPUs (AMD EPYC, Intel Xeon).", "PBEsol bands of a bulk crystal, in VASP (8 atoms): 539 s on 32 vCPUs (AMD EPYC).", "RPBE relaxation of a bulk crystal, in VASP, 2 runs (8 atoms): 51 to 68 s each on 16 vCPUs (AMD EPYC, Intel Xeon).", "RPBE bands of a bulk crystal, in VASP (8 atoms): 1,160 s on 32 vCPUs (Intel Xeon).", "PBEsol bands with spin–orbit coupling of a bulk crystal, in VASP (8 atoms): 4,425 s on 32 vCPUs (Intel Xeon).", "PBEsol relaxation of a film, in VASP, 2 runs (24 atoms): 814 to 1,237 s each on 32 vCPUs (AMD EPYC).", "r²SCAN relaxation of a film, in VASP (24 atoms): 1,778 s on 32 vCPUs (AMD EPYC).", "r²SCAN single point of a film, in VASP, 2 runs (24 atoms): 696 to 3,049 s each on 32 vCPUs (AMD EPYC, Intel Xeon).", "r²SCAN bands of a film, in VASP (24 atoms): 3,075 s on 32 vCPUs (AMD EPYC).", "r²SCAN single point of a bulk crystal, in VASP (8 atoms): 488 s on 16 vCPUs (AMD EPYC).", "PBEsol bands of a film, in VASP (24 atoms): 1,137 s on 32 vCPUs (AMD EPYC).", "PBEsol single point of a bulk crystal, in VASP (8 atoms): 172 s on 16 vCPUs (AMD EPYC).", "RPBE bands of a film, in VASP (24 atoms): 1,001 s on 32 vCPUs (AMD EPYC).", "RPBE single point of a bulk crystal, in VASP (8 atoms): 196 s on 16 vCPUs (AMD EPYC).", "PBEsol bands with spin–orbit coupling of a film, in VASP (24 atoms): 3,045 s on 32 vCPUs (AMD EPYC)."]}